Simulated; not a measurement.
{"formula": "RbTlSnS2", "space_group": "C2/m", "property": "relaxed structure and formation energy", "method": {"name": "r²SCAN+rVV10", "program": "our DFT code"}, "notes": ["A learned potential took the relaxation's first steps, and DFT finished it. No distortion of lower symmetry was looked for, except any that an order of spins or orbitals brings, so the crystal may be unstable against one.", "The values with spin–orbit coupling rest on a further run, with no atom moved. All the others leave it out. In our tests on six compounds, our DFT code and VASP differed by 0.01 eV per atom on average in the coupling's effect on the formation energy.", "The hull is built from a list of measured and predicted phases of these elements, in the same method. Most of those were relaxed by a learned potential and then loosely by DFT, which in a few left the potential's cell as it was.", "Without spin–orbit coupling, which lowers free atoms of Tl, Pb, Bi and Po, the cohesive energy is too high.", "A label such as S1 counts that element's sites, in the structure's order.", "The formation energy is relative to bcc Rb, hcp Tl, grey Sn and orthorhombic S₈.", "Our list of phases has no other structure of this formula, so none was compared.", "Without spin–orbit coupling, a narrow gap in r²SCAN+rVV10 of a compound of Sb, Te, Hg or Tl can be too wide as well as too narrow."], "caution": "Some of these results are doubtful; see the notes after them.", "structure": {"cell": {"a": 18.377, "b": 4.148, "c": 8.535, "beta": 74.78}, "sites": [["Rb", "4i", 0.119, 0, 0.1989], ["Tl", "4i", 0.2394, 0, 0.664], ["Sn", "4i", 0.4431, 0, 0.2096], ["S", "4i", 0.0935, 0, 0.596], ["S", "4i", 0.327, 0, 1.1087]], "relaxed_in": "r²SCAN+rVV10", "before_relaxation": {"source": "a calculated one from the Alexandria database", "space_group": "C2/m", "cell": {"a": 23.922, "b": 4.135, "c": 8.526, "beta": 92.31}, "sites": [["Rb", "4i", 0.0776, 0, 0.2899], ["Tl", "4i", 0.1956, 0, 0.8799], ["Sn", "4i", 0.4454, 0, 0.1632], ["S", "4i", 0.0893, 0, 0.6727], ["S", "4i", 0.3671, 0, 0.9581]]}}, "values": {"formation_energy_eV_per_atom": -0.729, "energy_above_hull_meV_per_atom": 75, "cohesive_energy_eV_per_atom": 3.29, "band_gap_eV": 1.12, "gap_is_direct": false, "least_direct_gap_eV": 1.25, "density_g_per_cm3": 5.0, "volume_Å3_per_atom": 31.39, "magnetic_order": "none", "formation_energy_with_spin_orbit_eV_per_atom": -0.707, "band_gap_with_spin_orbit_eV": 1.09, "least_direct_gap_with_spin_orbit_eV": 1.22, "dimensions_of_bonding": 3, "is_polar": false, "nearest_neighbours_Å": {"Sn–S": 2.5, "Tl–S": 2.88, "Rb–S": 3.29}, "neighbours": {"Rb": "5 S (3 at 3.29 to 3.30 and 2 at 3.70 to 3.84 Å), 2 Tl at 3.75 Å and 2 Sn at 3.82 Å", "Tl": "3 S (2 at 2.88 and 1 at 2.89 Å), 2 Tl at 3.42 Å and 2 Rb at 3.75 Å", "Sn": "3 S (1 at 2.50 and 2 at 2.63 Å) [SnS₃ trigonal pyramid]", "S1": "2 Sn at 2.63 Å, 1 Tl at 2.89 Å and 2 Rb at 3.30 and 3.84 Å", "S2": "1 Sn at 2.50 Å, 2 Tl at 2.88 Å and 3 Rb (2 at 3.29 and 1 at 3.70 Å)"}, "shortest_distances_of_other_pairs_Å": {"Sn–Sn": 3.64, "Tl–Sn": 3.85}, "lowest_mixture_of_other_formulas": [{"formula": "Rb3SnS3", "space_group": "P2_1/c", "share_of_atoms": 0.467, "formation_energy_eV_per_atom": -1.224, "structure_is_by_analogy": true}, {"formula": "Tl2Sn2S3", "space_group": "C2/c", "share_of_atoms": 0.35, "formation_energy_eV_per_atom": -0.486, "structure_is_from": "the Materials Project"}, {"formula": "Tl2S", "space_group": "P3", "share_of_atoms": 0.15, "formation_energy_eV_per_atom": -0.418, "structure_is_from": "the Materials Project"}, {"formula": "Sn", "share_of_atoms": 0.033}], "energy_above_that_mixture_meV_per_atom": 75}, "notes_on_the_results": {"notes": ["The crystal's relaxation moved far from the starting structure.", "Through its 3 S, Tl shares edges with 2 Sn, and corners with 2 Tl (Tl–S–Tl 92°). Through its 3 S, Sn shares edges with 2 Tl, and corners with 2 Sn (Sn–S–Sn 104°). That count leaves out Rb.", "The crystal's strongest bonds, judged by their lengths, formed layers before its relaxation, and now form a three-dimensional network. A bond that joins them, Tl–Tl, has shortened from 7.37 to 3.42 Å.", "No moments survive from a start with parallel spins.", "The band gap is indirect, from a point near k = (0.75, 0.1, −0.13) to Γ. The least direct gap lies at a point near k = (0.21, 0, 0.24). Here k is in the reciprocal axes of the conventional cell."], "on_the_method": {"known_error": "On compounds with a large volume per atom in our tests, it missed measured formation enthalpies by 0.06 eV per atom and volumes by 1.7% on average. Its competing phases and elements may have used any of our builds. Put on one zero, their energies agreed within 0.13 meV per atom in nine of ten, but about one magnetic run in fifty ended in another state."}}, "run_times": {"relaxation_and_ground_state": ["The learned potential PET-MAD, first guess at the structure, which DFT may not use (10 atoms): 24 s on 4 vCPUs (Intel Xeon).", "Our DFT code, r²SCAN+rVV10 single point, 2 runs (10 atoms): 10 s (24 k-points) and 28 s (36 k-points, spin-polarised) on 4 vCPUs (Intel Xeon).", "Our DFT code, r²SCAN+rVV10 single point (10 atoms, 135 k-points): 7 s on 16 vCPUs (Intel Xeon).", "Our DFT code, r²SCAN+rVV10 relaxation, 2 runs (10 atoms, 36 k-points): 6 s (2 steps) and 32 s (21 steps) on 16 vCPUs (Intel Xeon).", "Our DFT code, r²SCAN+rVV10 single point with band energies, 2 runs (10 atoms, 36 k-points): 6 s (bands at 86 k-points) and 10 s (bands at 42 k-points) on 16 vCPUs.", "Our DFT code, r²SCAN+rVV10 single point with band energies, 2 runs (10 atoms, 36 k-points): 11 s (bands at 11 k-points) and 24 s (bands at 22 k-points) on 4 vCPUs (Intel Xeon).", "Our DFT code, r²SCAN+rVV10+SOC single point with band energies (10 atoms, 24 k-points, bands at 13 k-points): 9 s on 16 vCPUs (Intel Xeon).", "Together these used 25 vCPU-minutes."]}}